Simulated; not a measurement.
{"formula": "Sr2GeSe3", "space_group": "C2/c", "property": "effective masses", "method": {"name": "r²SCAN+rVV10 without spin–orbit coupling or phonons, as the bare bands' conductivity masses, averaged over each edge's carriers at 300 K", "program": "The DFT code and BoltzTraP2 26.3.1", "known_error": "In our tests against HSE06 with spin–orbit coupling, r²SCAN's mean masses were 8% off for the electrons of 12 semiconductors and 13% off for the holes of nine, which were mostly too light."}, "notes": ["A carrier's mass is the harmonic mean over directions.", "The distance to the next band is the least at one k-point, among the states within 0.1 eV of the edge.", "Coordinates of k are in the reciprocal axes of the conventional cell.", "The remaining notes are on the crystal's structure and ground state.", "The gap in r²SCAN+rVV10 is typically 20 to 30% too narrow, by our tests."], "structure": {"cell": {"a": 13.571, "b": 6.158, "c": 8.595, "beta": 108.47}, "sites": [["Sr", "8f", 0.1687, 0.0014, 0.0843], ["Ge", "4e", 0, 0.4674, 0.25], ["Se", "4e", 0, 0.0554, 0.25], ["Se", "8f", 0.1567, 0.499, 0.5785]], "relaxed_in": "r²SCAN+rVV10", "starting_structure": "a calculated one from the Alexandria database"}, "values": {"electron_mass_mₑ": 0.51, "electron_masses_by_direction_mₑ": {"along b": 0.3, "along c": 0.45, "normal to the bc plane": 3.1}, "electron_density_of_states_mass_mₑ": 1.6, "effective_density_of_conduction_states_at_300_K_per_cm3": 5.3e+19, "conduction_bottom_at": "zone-boundary point k = (0.5, 0.5, 0)", "distance_to_the_next_conduction_band_eV": 0.0, "hole_mass_mₑ": 1.7, "hole_masses_by_direction_mₑ": {"at 7° from c": 1.3, "along b": 1.6, "at 7° from the normal to the bc plane": 2.5}, "hole_density_of_states_mass_mₑ": 3.4, "effective_density_of_valence_states_at_300_K_per_cm3": 1.6e+20, "valence_top_at": "near k = (0.22, 0, −0.5)", "distance_to_the_next_valence_band_eV": 0.0}, "ground_state": {"method": "r²SCAN+rVV10", "program": "dft", "energy_above_hull_meV_per_atom": 90, "magnetic_order": "none"}, "run_times": {"this_property": ["r²SCAN+rVV10 single point with band energies, 6 runs (12 atoms, 30 k-points): from 14 s (bands at 53 k-points) to 53 s (bands at 277 k-points) on 16 vCPUs (AMD EPYC), summing to 3.0 min.", "r²SCAN+rVV10 single point with band energies (12 atoms, 30 k-points, bands at 1 k-point): 7 s on 4 vCPUs (AMD EPYC).", "BoltzTraP2, band interpolation and Boltzmann transport (12 atoms, 5 bands, 686 irreducible k-points): 31 s on 4 vCPUs (AMD EPYC).", "Together these used 51 vCPU-minutes."]}}